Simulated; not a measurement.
{"formula": "Mg5Rh2Au", "space_group": "Pbam", "property": "plasma frequency and Fermi velocity", "method": {"name": "r²SCAN", "program": "The DFT code and BoltzTraP2 26.3.1", "known_error": "In our tests on 28 metals, its plasma frequencies missed the measured ones by 13% in the median and were mostly too high, most of all in the magnets Fe and FeSn, at 1.7 and 2.6 times the measured."}, "notes": ["BoltzTraP2 interpolated the bands from 936 irreducible k-points. The sums over the Fermi surface are at 300 K, without spin–orbit coupling. The plasma frequency is Drude's, unscreened. All electrons are taken to have one mean free path λ, which isn't calculated. Correlations that make electrons heavier are left out."], "structure": {"cell": {"a": 5.595, "b": 10.982, "c": 4.344}, "sites": [["Mg", "2a", 0, 0, 0], ["Mg", "4g", 0.1002, 0.2621, 0], ["Mg", "4h", 0.1847, 0.6111, 0.5], ["Rh", "4h", 0.1708, 0.8624, 0.5], ["Au", "2c", 0, 0.5, 0]], "relaxed_in": "r²SCAN", "starting_structure": "a calculated one from the Alexandria database"}, "values": {"plasma_frequency_eV": 4.09, "rms_fermi_velocity_1e5_m_per_s": 4.8, "resistivity_times_mean_free_path_1e-16_ohm_m2": 15.1, "lowest_plasma_frequency_eV": 3.89, "highest_plasma_frequency_eV": 4.26, "resistivity_times_mean_free_path_along_best_axis_1e-16_ohm_m2": 14.4, "resistivity_times_mean_free_path_along_worst_axis_1e-16_ohm_m2": 16.3}, "ground_state": {"method": "r²SCAN", "program": "dft", "energy_above_hull_meV_per_atom": 62, "magnetic_order": "none"}, "notes_on_the_results": {"notes": ["The plasma frequency is 4.26 eV along c, 4.10 along b and 3.89 along a, with a root mean square of 4.09. On their own k-mesh, these sums have 0.46 states per eV and atom at the Fermi level.", "The resistivity times λ is 14.4 × 10⁻¹⁶ Ω m² along c, 14.9 along b and 16.3 along a, with a harmonic mean of 15.1."]}, "run_times": {"this_property": ["r²SCAN single point with band energies, 7 runs (16 atoms, 180 k-points): from 6 s (bands at 64 k-points) to 67 s (bands at 320 k-points) on 16 vCPUs, summing to 3.1 min.", "BoltzTraP2, band interpolation and Boltzmann transport, 4 runs (16 atoms, 8 bands): from 3 s (64 irreducible k-points) to 7 s (936 irreducible k-points) on 4 vCPUs (AMD EPYC), summing to 18 s.", "Together these used 52 vCPU-minutes."]}}